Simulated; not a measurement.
{"formula": "CaAg2SnS4", "space_group": "I-42m", "property": "band gap under pressure", "method": {"name": "r²SCAN+rVV10, from cells of slightly less and more volume with the shape and atoms relaxed, at 0 K", "program": "dft", "known_error": "In our tests of r²SCAN on nine mostly stiff crystals without moments, the gap's dE/d ln V was on average 1.0 eV from the measured one and its dE/dP 7 meV per GPa, though a soft crystal's error per GPa can be many times that."}, "notes": ["The slopes leave out spin–orbit coupling, which can change them.", "The remaining notes are on the crystal's structure and ground state.", "r²SCAN+rVV10 puts Cu's and Ag's filled d levels too high, so such a compound's gap is typically 0.6 to 1.1 eV too narrow, and can close."], "caution": "Some of these results are doubtful; see the notes after them.", "structure": {"cell": {"a": 6.18, "c": 10.523}, "sites": [["Ag", "4d", 0, 0.5, 0.25], ["Ca", "2a", 0, 0, 0], ["Sn", "2b", 0, 0, 0.5], ["S", "8i", 0.2267, 0.2267, 0.3711]], "relaxed_in": "r²SCAN+rVV10", "starting_structure": "a calculated one, made by putting other elements into a structure from the Materials Project or the Crystallography Open Database and relaxing it with the learned potential PET-OMat"}, "values": {"gap_slope_with_pressure_meV_per_GPa": -13.8, "gap_slope_with_log_volume_eV": 0.58, "least_direct_gap_slope_with_log_volume_eV": null, "hydrostatic_bulk_modulus_GPa": 42.3}, "ground_state": {"method": "r²SCAN+rVV10", "program": "dft", "energy_above_hull_meV_per_atom": 80, "band_gap_eV": 1.37, "band_gap_with_spin_orbit_eV": 1.36, "magnetic_order": "none"}, "notes_on_the_results": {"notes": ["With 2% less and more volume (steps of 0.02 in ln V), and the shape and atoms relaxed, the pressure changes by +0.82 and −0.87 GPa, which is a bulk modulus of 42.3 GPa. Each 1% of volume changes a by −0.16% and c by 1.32%.", "The r²SCAN+rVV10 gap changes by −11 meV when squeezed and by +13 meV when stretched, so dE/d ln V is 0.58 eV and dE/dP is −13.8 meV per GPa.", "The least direct gap changes by +2 meV when squeezed and by −41 meV when stretched. Those make no single slope. The squeezed side alone gives a dE/d ln V of −0.08 eV and the stretched side −2.05, and neither counts as a result.", "A slope of under 1 eV in the volume is within the method's error, so even its sign is unsure."]}, "run_times": {"this_property": ["r²SCAN+rVV10 relaxation in a fixed cell, 7 runs (8 atoms, 200 k-points): from 7 s (1 step) to 11 s (3 steps) on 16 vCPUs (AMD EPYC), summing to 59 s.", "r²SCAN+rVV10 single point with band energies, 3 runs (8 atoms, 75 k-points): from 12 s (bands at 38 k-points) to 13 s (bands at 37 k-points) on 4 vCPUs (AMD EPYC), summing to 38 s.", "Together these used 18 vCPU-minutes."]}}